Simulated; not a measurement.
{"film": "hydrogenated amorphous silicon carbonitride (SiCN:H) with 39% H", "gas": "O₂", "method": "Plane-wave PAW DFT in VASP 6.6.1, at Γ, in fixed periodic cells with one neutral molecule or atom of the gas. The learned potential PET-MAD-S 1.6, with D3, proposed the sites and paths, and chose the optimiser's steps. It knows no spin, so it was shown N₂ in place of O₂. The search can therefore miss places where O₂ takes an electron from the film or reacts with it. Any structure here was then relaxed on r²SCAN+rVV10's own forces, with a cutoff of 400 eV and VASP's standard PAW datasets for most non-metals. Those settings also gave the vibrations, and leave multiple bonds such as N₂'s about 1% too long. Energies are single points at those structures, with more accurate datasets and a cutoff of 600 eV, in r²SCAN+rVV10, rev-vdW-DF2, PBE0-D3(BJ) and r²SCAN. The last lacks long-range dispersion, and any of them may prefer another site or path than the first's. O₂ is held in its triplet. Energies have no zero-point or thermal term, unless they say so.", "cells": "The film is modelled by 5 periodic cells, with no surface, which were chosen from 12 for a low energy and a wide gap. Each was built from chosen groups, with no dangling bond, by Wooten, Winer and Weaire's bond switching on our own rough springs, at a chosen 1.9 g/cm³, so its chemistry is assumed, and a deposited film has more defects. The learned potential PET-MAD-S 1.6 then relaxed each, with or without a brief anneal, and kept whichever of 50 or more local disturbances lowered it, and r²SCAN+rVV10 relaxed it to zero stress. This case tried 5 of them, with their atoms relaxed again in VASP.", "check_against_measurements": "This case has no verdict of its own. r²SCAN+rVV10's medians, with zero-point energy, were compared with measurements by marks that were set beforehand. For He, Ne, H₂, O₂, Ar and N₂ in plain, melt-quenched amorphous SiO₂ they're 0.07 eV from silica glass's heats of solution on average, and five bind too strongly. That passes the mark of 0.1 eV, but is 64% of their mean size, so it shows little more than that they're small. SiO₂ of ordinary density that was built by bond switching does the same.", "known_errors": "These are in r²SCAN+rVV10, with percentages of the values' mean size. A case's cells scatter by 0.12 eV (33%) on average, as a standard deviation, so a median of five is itself rough. In cells of 22 films, nearly all of light elements, eight k-points, relaxing at the final settings, or single points in a second code (our DFT code) each moved the value by at most 0.006 eV (under 2%) on average, as did eight copies of the cell with one molecule, in the learned potential. A harder search from another seed found a site more than 0.05 eV lower in 1 of 30 cells, by 0.38 eV (57% of that one).", "film_alone": {"atoms_in_a_cell": {"Si": 36, "N": 22, "C": 28, "H": 54}, "density_g_per_cm3": 1.9, "median_gap_at_Γ_eV": {"r²SCAN+rVV10": 3.89, "rev-vdW-DF2": 3.31, "PBE0-D3(BJ)": 5.46, "r²SCAN": 3.99}}, "definitions": "A cell's energy of solution is that of moving one molecule or atom from the vacuum to the lowest site found in that cell, and is negative where it binds. The gas has to stay whole, with no new covalent bond, though it may bind to a metal's ion, and H₂O, NH₃, HF and H₂ to any cation. The potential relaxed it from dozens of starts in each cell, and r²SCAN+rVV10 from the lowest few of those. A real film also has rare sites that cells so small lack, which could hold the first of a gas more tightly. The gas's vibrations are harmonic, with the film held. One whose force constant is negative or under 0.05 eV/Å² is listed as soft, and is raised to that wherever it's used. The film's strain energy is that of its atoms as they stand, with the gas taken away, minus the relaxed film's. Two of the film's atoms count as bonded up to 0.33 Å beyond their covalent radii's sum, but not a metal to a metal, Si or Ge, nor two cations that only share an edge. A bond is listed as broken or made only if their distance also changes by more than 0.5 Å.", "cells_with_a_value": 5, "free_gas_in_r²SCAN+rVV10": {"bonds_Å": [1.224], "wavenumbers_per_cm": [1640]}, "median_energy_of_solution_eV": {"r²SCAN+rVV10": -0.26, "rev-vdW-DF2": -0.25, "PBE0-D3(BJ)": -0.2, "r²SCAN": -0.08}, "methods_with_dispersion_agree": {"on_the_sign": true, "spread_eV": 0.06, "as_a_percent_of_r²SCAN+rVV10's": 23}, "r²SCAN+rVV10's_median_with_the_gas's_zero-point_energy_eV": -0.24, "by_cell": {"cell 1": {"energy_above_the_free_gas_eV": {"r²SCAN+rVV10": -0.26, "rev-vdW-DF2": -0.25, "PBE0-D3(BJ)": -0.21, "r²SCAN": -0.09}, "r²SCAN+rVV10": {"zero-point_energy_above_the_free_gas's_eV": 0.01, "gas's_wavenumbers_per_cm": ["soft", "soft", 40, 60, 60, 1620], "gas's_bonds_Å": [1.226], "nearest_contacts_Å": "O···H 2.67, O···H 2.71, O···H 2.90, O···H 2.98, O···H 3.04, O···H 3.10", "gas's_Bader_charge": -0.03, "gas's_share_of_its_free_spin": 0.99, "from_its_centre_to_the_untouched_film's_nearest_atom_Å": 2.79, "film's_largest_move_Å": "H 0.14", "film's_strain_energy_eV": 0.0, "film's_bonds_changed": "none", "gas's_atoms_from_its_centre_Å": "O -0.21 0.00 0.58; O 0.21 0.00 -0.58", "film's_atoms_within_4_Å_of_that_centre": "H 2.79 -0.12 0.22; H -2.65 -0.17 -1.05; H -1.91 2.02 0.95; H 0.85 2.80 1.13; H 2.63 1.49 -1.44; H -2.35 -2.45 -0.23; H 1.98 -1.28 2.51; H -3.16 -0.24 1.50; H 0.77 1.64 3.09; H 1.32 1.77 -2.92; H -0.21 -1.41 3.38; C 3.69 0.17 0.77; N -2.51 2.81 0.68; H 3.40 0.30 1.82; C -3.41 -0.07 -1.83"}}, "cell 2": {"energy_above_the_free_gas_eV": {"r²SCAN+rVV10": -0.28, "rev-vdW-DF2": -0.25, "PBE0-D3(BJ)": -0.2, "r²SCAN": -0.08}, "r²SCAN+rVV10": {"zero-point_energy_above_the_free_gas's_eV": 0.02, "gas's_wavenumbers_per_cm": [40, 50, 50, 80, 100, 1620], "gas's_bonds_Å": [1.226], "nearest_contacts_Å": "O···H 2.53, O···H 2.75, O···H 2.83, O···H 2.89, O···H 2.91, O···H 2.93", "gas's_Bader_charge": -0.04, "gas's_share_of_its_free_spin": 0.99, "from_its_centre_to_the_untouched_film's_nearest_atom_Å": 2.69, "film's_largest_move_Å": "H 0.08", "film's_strain_energy_eV": 0.0, "film's_bonds_changed": "none", "gas's_atoms_from_its_centre_Å": "O -0.01 0.36 -0.49; O 0.01 -0.36 0.49", "film's_atoms_within_4_Å_of_that_centre": "H 1.11 -1.12 -2.21; H -1.71 1.86 1.22; H -1.47 -2.41 -0.60; H -2.90 0.13 0.12; H 2.79 -1.26 0.05; H -0.43 2.97 0.73; H 3.21 0.32 -0.58; H -1.95 -1.19 2.45; H -1.52 -2.76 1.21; C 0.78 -2.08 -2.62; C -1.41 2.92 1.20; H -1.57 -0.71 -3.08; H -2.49 2.14 -1.54; C 3.61 -0.56 -0.05; H 0.40 -1.82 3.18; N 1.46 -3.17 1.26; Si -1.10 -2.12 -2.89; C -1.98 -2.89 -1.44"}}, "cell 3": {"energy_above_the_free_gas_eV": {"r²SCAN+rVV10": -0.21, "rev-vdW-DF2": -0.15, "PBE0-D3(BJ)": -0.1, "r²SCAN": 0.02}, "r²SCAN+rVV10": {"zero-point_energy_above_the_free_gas's_eV": 0.03, "gas's_wavenumbers_per_cm": [50, 60, 80, 120, 140, 1610], "gas's_bonds_Å": [1.226], "nearest_contacts_Å": "O···H 2.39, O···H 2.59, O···H 2.60, O···H 2.62, O···H 2.68, O···H 2.70", "gas's_Bader_charge": -0.05, "gas's_share_of_its_free_spin": 0.98, "from_its_centre_to_the_untouched_film's_nearest_atom_Å": 2.31, "film's_largest_move_Å": "H 0.30", "film's_strain_energy_eV": 0.02, "film's_bonds_changed": "none", "gas's_atoms_from_its_centre_Å": "O -0.24 0.55 -0.13; O 0.24 -0.55 0.13", "film's_atoms_within_4_Å_of_that_centre": "H -0.09 0.34 -2.50; H 1.85 0.94 1.52; H -2.18 -1.42 0.45; H 2.24 0.50 -1.32; H -1.16 -2.17 1.63; H -0.58 -3.00 -0.66; H -3.16 0.75 0.26; N -2.01 0.88 2.40; C -2.22 -1.95 1.42; H -0.97 3.11 0.33; C -0.05 -0.31 -3.38; H -0.49 -1.28 -3.12; H -3.12 -0.74 -1.16; C 2.11 1.88 2.02; H 1.17 2.39 2.27; N 3.15 -1.68 -0.16; Si 3.19 -0.63 -1.55; H 1.81 3.11 -0.18; Si -2.89 1.84 1.24; H -1.59 1.36 3.19; Si -2.69 -0.68 2.74; C -2.05 3.33 0.42; H 1.57 -3.56 0.87"}}, "cell 4": {"energy_above_the_free_gas_eV": {"r²SCAN+rVV10": -0.23, "rev-vdW-DF2": -0.18, "PBE0-D3(BJ)": -0.12, "r²SCAN": -0.02}, "r²SCAN+rVV10": {"zero-point_energy_above_the_free_gas's_eV": 0.02, "gas's_wavenumbers_per_cm": [50, 70, 70, 100, 120, 1600], "gas's_bonds_Å": [1.226], "nearest_contacts_Å": "O···H 2.48, O···H 2.58, O···H 2.60, O···H 2.61, O···H 2.62, O···H 2.68", "gas's_Bader_charge": -0.05, "gas's_share_of_its_free_spin": 0.98, "from_its_centre_to_the_untouched_film's_nearest_atom_Å": 2.19, "film's_largest_move_Å": "H 0.46", "film's_strain_energy_eV": 0.03, "film's_bonds_changed": "none", "gas's_atoms_from_its_centre_Å": "O -0.54 -0.11 -0.28; O 0.54 0.11 0.28", "film's_atoms_within_4_Å_of_that_centre": "H -0.89 -0.80 2.26; H 1.02 -1.93 -1.64; H 0.53 2.70 -0.40; H -1.23 1.20 -2.27; H -1.40 0.85 2.61; H 1.62 0.94 2.47; H 2.59 1.70 -0.05; H 3.11 -0.24 0.01; C -1.12 -0.10 3.06; Si 0.70 -1.42 -2.99; C 0.66 3.03 -1.44; H -3.17 1.01 -0.78; C 1.22 0.45 -3.20; H -3.26 -1.07 -0.86; H -0.32 2.99 -1.89; Si 1.96 1.97 -2.28; N 3.11 1.83 -0.92; N 3.56 -0.92 -0.58; H 2.13 -2.53 2.03; C -1.56 1.30 -3.31; H 2.21 2.94 1.28; H -3.00 -2.55 0.04; C -1.24 -1.84 -3.32"}}, "cell 5": {"energy_above_the_free_gas_eV": {"r²SCAN+rVV10": -0.29, "rev-vdW-DF2": -0.29, "PBE0-D3(BJ)": -0.23, "r²SCAN": -0.1}, "r²SCAN+rVV10": {"zero-point_energy_above_the_free_gas's_eV": 0.01, "gas's_wavenumbers_per_cm": ["soft", 40, 40, 50, 60, 1620], "gas's_bonds_Å": [1.226], "nearest_contacts_Å": "O···H 2.73, O···H 2.94, O···H 2.98, O···H 3.02, O···H 3.04, O···H 3.08", "gas's_Bader_charge": -0.02, "gas's_share_of_its_free_spin": 0.99, "from_its_centre_to_the_untouched_film's_nearest_atom_Å": 2.89, "film's_largest_move_Å": "H 0.03", "film's_strain_energy_eV": 0.0, "film's_bonds_changed": "none", "gas's_atoms_from_its_centre_Å": "O 0.44 0.16 0.39; O -0.44 -0.16 -0.39", "film's_atoms_within_4_Å_of_that_centre": "H -1.10 2.67 0.01; H -2.78 0.85 0.60; H -0.71 -2.47 1.57; H 1.64 0.21 -2.54; H -0.50 -3.03 -1.18; H 2.42 2.19 -1.11; N -1.60 3.06 0.81; H -2.89 -2.14 0.14; H 1.99 -2.99 0.34; H 2.55 2.28 1.16; H 1.01 3.15 -1.62; H -2.78 -1.40 -2.00; N -1.34 1.58 3.15; H -2.29 -0.02 -3.00; H 2.21 -1.44 -2.81; C 1.98 -0.50 -3.31; H 2.17 1.08 3.14; C -3.68 0.97 1.21"}}}, "run_times": ["r²SCAN+rVV10 relaxation and vibrations of the free gas, in VASP (2 atoms): 442 s on 16 vCPUs (AMD EPYC).", "single points in r²SCAN+rVV10, then rev-vdW-DF2, then r²SCAN, then PBE0-D3(BJ), in VASP, 16 runs (2 to 142 atoms): 340 to 2,712 s each on 16 vCPUs (AMD EPYC, Intel Xeon).", "r²SCAN+rVV10 relaxation of the film alone, in VASP, 8 runs (140 atoms): 214 to 373 s each on 16 vCPUs (AMD EPYC, Intel Xeon).", "the search for sites and paths with the learned potential PET-MAD-S 1.6, 5 runs (142 atoms): 2,575 to 7,675 s each on 16 vCPUs (AMD EPYC, Intel Xeon).", "r²SCAN+rVV10 relaxation of the gas at a site, in VASP, 20 runs (142 atoms): 321 to 1,446 s each on 16 vCPUs (AMD EPYC, Intel Xeon).", "r²SCAN+rVV10 search for the saddle at a top, in VASP, 6 runs (142 atoms): 725 to 992 s each on 16 vCPUs (AMD EPYC, Intel Xeon).", "r²SCAN+rVV10 relaxations from both sides of the highest top, in VASP, 5 runs (142 atoms): 2,234 to 4,091 s each on 16 vCPUs (AMD EPYC).", "single points in r²SCAN+rVV10, in VASP, 10 runs (140 atoms): 180 to 278 s each on 16 vCPUs (AMD EPYC, Intel Xeon).", "r²SCAN+rVV10 vibrations of the gas in the held film, in VASP, 10 runs (142 atoms): 912 to 1,543 s each on 16 vCPUs (AMD EPYC, Intel Xeon)."]}